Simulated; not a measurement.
{"formula": "Ta4GaC2P", "space_group": "P-6m2", "property": "Bader charges", "method": {"name": "r²SCAN, with Bader's analysis of the density", "program": "our DFT code", "known_error": "In our tests on over 100 crystals, our DFT code's and VASP's mean charges of an element differed by 0.01 e in the median, and by about 0.3 e at most, in perchlorates, where our DFT code's match a calculation with all the electrons."}, "notes": ["Sites are numbered by element in the order of the structure's list, and are given only where an element's atoms differ by 0.05 e or more.", "A Bader charge is not an oxidation state: in a salt it's usually smaller, and in an alloy it also counts how the atoms share the space.", "Our own script averages the atoms' charges, and gives any maximum of the density on a bond between two like atoms of a non-metal or metalloid to those atoms.", "Electrons between the atoms, as in an electride, count as an atom's unless the density has a maximum there.", "The values leave out spin–orbit coupling."], "values": {"mean_charges_e": {"Ta": 1.53, "Ga": -0.74, "C": -2.01, "P": -1.36}, "charges_of_unlike_sites_e": {"Ta1": 1.65, "Ta2": 1.41}, "mean_basin_volumes_Å3": {"Ta": 12.8, "Ga": 19.2, "C": 11.4, "P": 17.6}}, "structure": {"cell": {"a": 3.222, "c": 12.337}, "sites": [["Ta", "2g", 0, 0, 0.3594], ["Ta", "2h", "1/3", "2/3", 0.1695], ["Ga", "1a", 0, 0, 0], ["C", "2i", "2/3", "1/3", 0.2614], ["P", "1d", "1/3", "2/3", 0.5]], "relaxed_in": "r²SCAN", "starting_structure": "a calculated one from the Open Quantum Materials Database"}, "ground_state": {"method": "r²SCAN", "program": "our DFT code", "energy_above_hull_meV_per_atom": 37, "magnetic_order": "none"}, "run_times": {"this_property": ["Our DFT code, r²SCAN single point with Bader charges (8 atoms, 900 k-points): 32 s on 4 vCPUs (AMD EPYC)."]}}